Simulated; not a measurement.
{"formula": "Fe3Ni2Rh", "space_group": "Cmmm", "property": "magnetic ground state among collinear orders", "method": {"name": "r²SCAN", "program": "dft", "known_error": "On metals of V to Ni other than oxides and halides in our tests, it told rightly whether a magnet has a net moment or is an antiferromagnet in 82 of 96, made strong magnets' net moments 14% too large on average, and gave moments to 13 of 22 that have no magnetic order. Its competing phases and elements may have used any of our builds. Put on one zero, their energies agreed within 0.13 meV per atom in nine of ten, but about one magnetic run in fifty ended in another state."}, "notes": ["The moments are spins alone, and a site's is that within a sphere whose radius is about 0.4 of its atom's shortest bond.", "A label such as Fe1 counts that element's sites, in the structure's order.", "Moments that are too large can reverse the polarisation's sign, as they do in iron.", "r²SCAN puts the magnetic metals Cr, Fe and Co too low in energy beside many of their compounds, so one that has been made can seem unstable, most of all where that element is among its competing phases.", "In our tests r²SCAN made most magnetic metals' net moments too large, a few by over half. A weak moment can be several times too large, and even a large one may not be real."], "caution": "Some of these results are doubtful; see the notes after them.", "values": {"magnetic_order": "ferromagnetic", "kind_of_order_is_decided_in_this_method": true, "net_moment_μB_per_formula_unit": 11.0, "magnetisation_T": 1.79, "site_moments_μB": {"Fe1": 3.04, "Fe2": 3.09, "Ni1": 0.87, "Ni2": 0.71, "Ni3": 0.85, "Rh": 0.64}, "spin_polarisation_at_fermi_level_percent": -59, "list_of_orders": [{"order": "parallel spins", "energy_meV_per_magnetic_atom": 0}, {"order": "spins opposed in none of the Fe1–Fe2 pairs at 2.59 Å, none of the Fe2–Fe2 pairs at 2.63 Å, none of the Fe1–Fe1 pairs at 3.40 Å and all of the Fe2–Fe2 pairs at 3.64 Å", "energy_meV_per_magnetic_atom": 19.5}, {"order": "spins opposed in none of the Fe1–Fe2 pairs at 2.59 Å, all of the Fe2–Fe2 pairs at 2.63 Å, none of the Fe1–Fe1 pairs at 3.40 Å and none of the Fe2–Fe2 pairs at 3.64 Å", "energy_meV_per_magnetic_atom": 61}, {"order": "spins opposed in all of the Fe1–Fe2 pairs at 2.59 Å, all of the Fe2–Fe2 pairs at 2.63 Å, all of the Fe1–Fe1 pairs at 3.40 Å and all of the Fe2–Fe2 pairs at 3.64 Å", "energy_meV_per_magnetic_atom": 100}]}, "structure": {"cell": {"a": 3.693, "b": 11.04, "c": 7.021}, "sites": [["Fe", "4k", 0, 0, 0.2411], ["Fe", "8n", 0, 0.3353, 0.2414], ["Ni", "2b", 0.5, 0, 0], ["Ni", "2c", 0.5, 0, 0.5], ["Ni", "4i", 0, 0.1671, 0], ["Rh", "4j", 0, 0.1616, 0.5]], "relaxed_in": "r²SCAN", "starting_structure": "a calculated one from the Alexandria database"}, "ground_state": {"method": "r²SCAN", "program": "dft", "energy_above_hull_meV_per_atom": 74}, "notes_on_the_results": {"notes": ["By their coarse meshes of k-points, the list's energies can be several meV off.", "The polarisation is averaged over about 0.1 eV, and is negative since it favours the minority spin.", "This is the lowest state found from 27 collinear starts. The list's distances and energies, per Fe or Ni atom, are from rougher runs with fewer k-points, on the structure relaxed from parallel spins. With the two compared states relaxed and with the full k-points, the best other state lies 14.8 meV per Fe or Ni atom higher. The best other state turns over less often than the simplest orders do, as with two layers up and two down, or unevenly, as with one spin in four. Against parallel spins, the lowest of the simplest lies at +90 meV per Fe or Ni atom with the full k-points. The list leaves out further states, from +83 up."]}}